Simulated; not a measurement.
{"formula": "Cs2B12H12", "space_group": "Fm-3", "property": "Seebeck coefficient against doping and temperature", "of": {"carriers": "electrons"}, "method": {"name": "Boltzmann equation at a constant relaxation time, on r²SCAN's bands with spin–orbit coupling", "program": "The DFT code and BoltzTraP2 26.3.1", "known_error": "In our only tests with gaps over 1 eV in r²SCAN, on three oxides and TiCoSb, whose gaps reach 2.2 eV, it fell short of all 14 measured coefficients, typically by a third."}, "notes": ["BoltzTraP2 interpolated the bands from 47 k-points that symmetry leaves distinct, and misses further points near the edges by about 2 meV.", "Each mass is that of one parabolic band with as many electrons and the same conductivity or Seebeck coefficient.", "While one sign of carrier conducts, the coefficient depends on how the relaxation time changes with energy, and not on its length. The second set of values has scattering in proportion to the density of states, which in doped crystals missed measurements by more, nearly always falling short, and sometimes had the wrong sign.", "The highest power factor is sought among the dopings of 10¹⁷ to 10²¹ per cm³ that give the coefficient the carriers' own sign, and leave the Fermi level within 0.5 eV of the gap.", "Doping only moves the Fermi level in the static crystal's bands, which is crude at 10²¹ per cm³. Phonon drag and polarons are left out, and whether the crystal can be so doped or so heated isn't calculated.", "The remaining notes are on the crystal's structure and ground state.", "The gap in r²SCAN is typically 20 to 30% too narrow, by our tests."], "caution": "Some of these results are doubtful; see the notes after them.", "values": {"net_doping_per_cm3": [1e+18, 1e+19, 1e+20, 1e+21], "seebeck_coefficient_microvolt_per_K": {"300 K": [-419, -227, -76, null], "600 K": [-509, -313, -135, null], "900 K": [-562, -364, -178, null]}, "seebeck_coefficient_with_scattering_by_density_of_states_microvolt_per_K": {"300 K": [-368, -182, -50, null], "600 K": [-459, -265, -95, null], "900 K": [-510, -313, -130, null]}, "conductivity_over_relaxation_time_1e18_per_ohm_m_s": {"300 K": [0.049, 0.49, 4.7, null], "600 K": [0.048, 0.47, 4.6, null], "900 K": [0.046, 0.46, 4.4, null]}, "fermi_level_above_the_conduction_band_bottom_eV": {"300 K": [-0.06, 0.01, 0.13, null], "600 K": [-0.18, -0.05, 0.12, null], "900 K": [-0.31, -0.13, 0.08, null]}, "conductivity_mass_in_electron_masses": {"300 K": [0.57, 0.57, 0.6, null], "600 K": [0.59, 0.59, 0.61, null], "900 K": [0.62, 0.62, 0.64, null]}, "seebeck_mass_in_electron_masses": {"300 K": [0.56, 0.56, 0.57, null], "600 K": [0.56, 0.56, 0.57, null], "900 K": [0.57, 0.57, 0.57, null]}, "highest_power_factor_over_relaxation_time_1e10_W_per_m_K2_s": {"300 K": 3.1, "600 K": 8.4, "900 K": 14}, "doping_at_that_power_factor_per_cm3": {"300 K": 4e+19, "600 K": 9e+19, "900 K": 2e+20}, "seebeck_coefficient_at_that_power_factor_microvolt_per_K": {"300 K": -129, "600 K": -140, "900 K": -145}, "gap_of_these_bands_eV": 5.92}, "structure": {"cell": {"a": 11.272}, "sites": [["Cs", "8c", 0.25, 0.25, 0.25], ["B", "48h", 0, 0.0787, 0.1275], ["H", "48h", 0, 0.1338, 0.2184]], "relaxed_in": "r²SCAN", "starting_structure": "a measured one from the Crystallography Open Database"}, "ground_state": {"method": "r²SCAN", "program": "dft", "energy_above_hull_meV_per_atom": 0, "magnetic_order": "none"}, "notes_on_the_results": {"notes": ["The bands have a gap of 5.92 eV, against a gap of 5.92 eV without spin–orbit coupling.", "Within 0.3 eV of their bottom, the conduction bands have minima at Γ (one valley).", "A null Seebeck coefficient at one doping is where the Fermi level would lie over 0.5 eV beyond the gap, which wasn't calculated."]}, "run_times": {"this_property": ["r²SCAN+SOC single point with band energies, 3 runs (26 atoms, 3×3×3 k-mesh): from 8 s (bands at 7 k-points) to 22 s (bands at 53 k-points) on 16 vCPUs (AMD EPYC), summing to 39 s.", "BoltzTraP2, band interpolation and Boltzmann transport (26 atoms, 11 bands, 47 irreducible k-points): 4 s on 4 vCPUs (Intel Xeon).", "BoltzTraP2, band interpolation and search for valleys (26 atoms, 11 bands, 47 irreducible k-points): 3 s on 4 vCPUs (Intel Xeon).", "Together these used 11 vCPU-minutes."]}}